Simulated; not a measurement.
{"formula": "BaCoRhO6", "space_group": "P1", "property": "band gap", "method": {"name": "HSE06, without phonons or spin–orbit coupling", "program": "dft", "known_error": "In our tests on 44 magnetic insulators of 3d metals, HSE06 missed the measured gap, mostly an edge of absorption, by 0.7 eV on average, and was usually too wide."}, "notes": ["Whether the gap is direct is judged in the zone of the magnetic cell, which is twice as large as the crystal's primitive cell and folds its bands.", "An atomic sphere holds only a third to three quarters of a 4d or 5d ion's spin.", "The remaining notes are on the crystal's structure and ground state.", "The crystal's structure is within 0.1 Å of space group P312.", "r²SCAN+U can choose the wrong magnetic order, or give one to a crystal that really has none.", "With a U, an order of the d orbitals can distort a crystal far more than it really does."], "caution": "Some of these results are doubtful; see the notes after them.", "values": {"band_gap_eV": 1.41, "gap_type": "indirect", "least_direct_gap_eV": 1.49, "sizes_of_the_largest_moments_within_atomic_spheres_μB": {"Rh": 1.09, "Co": 0.85, "O": 0.38}}, "structure": {"cell": {"a": 4.994, "b": 5.038, "c": 5.786, "alpha": 89.84, "beta": 89.55, "gamma": 60.61}, "sites": [["Ba", "1a", 0, 0, 0], ["Co", "1a", 0.3301, 0.3272, 0.5013], ["Rh", "1a", 0.6652, 0.6685, 0.5013], ["O", "1a", 0.0071, 0.6154, 0.3177], ["O", "1a", 0.0115, 0.3771, 0.6843], ["O", "1a", 0.3742, 0.0157, 0.3205], ["O", "1a", 0.3749, 0.6124, 0.6815], ["O", "1a", 0.6132, 0.0041, 0.687], ["O", "1a", 0.6191, 0.3737, 0.323]], "relaxed_in": "r²SCAN+U (U = 2.3 eV on Co)", "starting_structure": "a calculated one from the Alexandria database"}, "ground_state": {"method": "r²SCAN+U", "program": "dft", "energy_above_hull_meV_per_atom": 93, "band_gap_eV": 0.46, "magnetic_order": "antiferromagnetic"}, "notes_on_the_results": {"notes": ["HSE06 can hold up moments and open a false gap in a compound of a 4d or 5d metal that is really a metal, as many ruthenates and molybdates are.", "The remaining notes are on the crystal's structure and ground state.", "The crystal's relaxation began in space group P312 with 9 atoms in the primitive cell, and didn't keep that symmetry.", "The ground state leaves out spin–orbit coupling, which is strong on Rh, and can change or remove the moments, and with them the order and any gap."]}, "run_times": {"this_property": ["HSE06 single point with band energies (18 atoms, 30 k-points, bands at 11 k-points, spin-polarised): 85 s on 16 vCPUs (AMD EPYC)."]}}